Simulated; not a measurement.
{"formula": "Mg2Co3Si", "space_group": "R-3m", "property": "plasma frequency and Fermi velocity", "method": {"name": "r²SCAN", "program": "The DFT code and BoltzTraP2 26.3.1", "known_error": "In our tests on 28 metals, its plasma frequencies missed the measured ones by 13% in the median and were mostly too high, most of all in the magnets Fe and FeSn, at 1.7 and 2.6 times the measured."}, "notes": ["BoltzTraP2 interpolated the bands from 1030 irreducible k-points. The sums over the Fermi surface are at 300 K, without spin–orbit coupling. The plasma frequency is Drude's, unscreened. All electrons are taken to have one mean free path λ, which isn't calculated. Correlations that make electrons heavier are left out.", "These are the figures of the magnetic order that is given, and can change much with that order.", "The remaining notes are on the crystal's structure and ground state.", "r²SCAN can give a metal moments that are too large, or that the real one lacks, and can choose the wrong order."], "caution": "The crystal's structure or ground state is in some doubt; see the notes after the results.", "values": {"plasma_frequency_eV": 3.07, "rms_fermi_velocity_1e5_m_per_s": 2.84, "resistivity_times_mean_free_path_1e-16_ohm_m2": 16.4, "lowest_plasma_frequency_eV": 3.06, "highest_plasma_frequency_eV": 3.09, "resistivity_times_mean_free_path_along_best_axis_1e-16_ohm_m2": 16.1, "resistivity_times_mean_free_path_along_worst_axis_1e-16_ohm_m2": 17.0}, "structure": {"cell": {"a": 4.882, "c": 11.549}, "sites": [["Mg", "6c", 0, 0, 0.3775], ["Co", "9d", 0.5, 0, 0.5], ["Si", "3a", 0, 0, 0]], "relaxed_in": "r²SCAN", "starting_structure": "a calculated one, made by putting other elements into a structure from the Materials Project or the Crystallography Open Database and relaxing it with the learned potential PET-OMat"}, "ground_state": {"method": "r²SCAN", "program": "dft", "energy_above_hull_meV_per_atom": 0, "magnetic_order": "antiferromagnetic", "kind_of_order_is_decided_in_this_method": false}, "notes_on_the_results": {"notes": ["The plasma frequency is 3.06 eV in the ab plane and 3.09 along c, with a root mean square of 3.07. On their own k-mesh, these sums have 0.59 states per eV and atom at the Fermi level.", "The resistivity times λ is 16.1 × 10⁻¹⁶ Ω m² in the ab plane and 17.0 along c, with a harmonic mean of 16.4.", "The remaining notes are on the crystal's structure and ground state.", "The magnetic order is undecided, since the lowest states are too close to rank with confidence."]}, "run_times": {"this_property": ["r²SCAN single point with band energies, 8 runs (12 atoms, 675 k-points, spin-polarised): from 17 s (bands at 58 k-points) to 53 s (bands at 320 k-points) on 16 vCPUs (AMD EPYC), summing to 4.6 min.", "BoltzTraP2, band interpolation and Boltzmann transport, 4 runs (12 atoms, 14 bands): from 5 s (58 irreducible k-points) to 11 s (1,030 irreducible k-points) on 4 vCPUs (Intel Xeon), summing to 27 s.", "Together these used 75 vCPU-minutes."]}}